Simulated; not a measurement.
{"formula": "AgBiCr2O8", "space_group": "I-4", "property": "spin–orbit splittings at the band edges", "method": {"name": "r²SCAN with spin–orbit coupling", "program": "dft", "known_error": "In our tests on 11 semiconductors with no atom heavier than tellurium, r²SCAN's split-off energies were typically 5% under the measured ones (in Carrier and Wei, arXiv:cond-mat/0403409), while its gaps are usually too narrow, and its spin splittings have had only one test against measurement (Sakano et al., arXiv:1205.3005)."}, "notes": ["The bands, and so the gap, were made self-consistent with spin–orbit coupling, with no atom moved.", "Coordinates of k are in the reciprocal axes of the conventional cell.", "The remaining notes are on the crystal's structure and ground state.", "The gap in r²SCAN is typically 20 to 30% too narrow, by our tests.", "With spin–orbit coupling a gap in r²SCAN is usually too narrow, so it needn't be nearer the real one than the gap without."], "values": {"r²SCAN_gap_without_the_coupling_eV": 1.56, "r²SCAN_gap_with_the_coupling_eV": 1.35, "valence_top_at": "near k = (0.14, 0.36, 0.01)", "conduction_bottom_at": "near k = (0.03, 0.43, 0.01)", "valence_spin_splitting_meV": 96, "conduction_spin_splitting_meV": 65}, "structure": {"cell": {"a": 5.068, "c": 11.632}, "sites": [["Ag", "2a", 0, 0, 0], ["Bi", "2c", 0, 0.5, 0.25], ["Cr", "2b", 0, 0, 0.5], ["Cr", "2d", 0, 0.5, 0.75], ["O", "8g", 0.1232, 0.2399, 0.4202], ["O", "8g", 0.1296, 0.7436, 0.8258]], "relaxed_in": "r²SCAN", "starting_structure": "a measured one from the Crystallography Open Database"}, "ground_state": {"method": "r²SCAN", "program": "dft", "energy_above_hull_meV_per_atom": 0, "magnetic_order": "none"}, "notes_on_the_results": {"notes": ["Without the coupling, neither edge is a threefold level that lies clear of the other bands, so no split-off energy is given.", "Spins at the valence edge: the band's two branches lie 96 meV apart. The edge is a valley away from the k-points at which time reversal makes them meet, so it has no Rashba coefficient. Of such points the band comes nearest to the edge at the zone-boundary point k = (0.5, 0, 0.5), 60 meV lower, near which its branches part by 2αk, with α of 0.43 eV Å roughly along [0 1 0], 0.14 roughly along [3 1 −1], and next to nothing at right angles to both.", "Spins at the conduction edge: the band's two branches lie 65 meV apart. The edge is a valley away from the k-points at which time reversal makes them meet, so it has no Rashba coefficient. Of such points the band comes nearest to the edge at the zone-boundary point k = (0.5, 0, 0.5), 52 meV higher, near which its branches part by 2αk, with α of 0.24 eV Å along [2 −3 1], 0.08 roughly along [3 −1 −2], and next to nothing at right angles to both."]}, "run_times": {"this_property": ["r²SCAN+SOC single point with band energies (12 atoms, 75 k-points, with a search for the band edges): 60 s on 16 vCPUs (AMD EPYC)."]}}